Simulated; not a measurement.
{"formula": "BiSbO3", "space_group": "R-3", "property": "Mössbauer parameters", "of": {"nucleus": "121Sb"}, "method": {"name": "r²SCAN+rVV10", "program": "dft", "known_error": "In our tests its isomer shifts missed 16 measured ones by 0.5 mm/s on average, and its quadrupole couplings missed 83 measured ones of various elements, three of them Sb's, by 10% in the median."}, "notes": ["The parameters are for atoms at rest. Velocities are for the γ ray of 37.13 keV. The coupling is eQVzz, for the ground level's tabulated quadrupole moment Q of −543 mb (Stone, IAEA, INDC(NDS)-0833, 2021).", "The isomer shift is against InSb, from the density at the nucleus by a straight line that is fitted to the measured shifts of 16 sites. In our tests that line put InSb itself at +0.47 mm/s, and not at zero. How well it ranks similar crystals hasn't been tested.", "Spin–orbit coupling is left out, which can move the gradients at and beside Bi and Sb. In our tests it moved some heavy elements' by next to nothing, and Bi's in Bi₂Se₃ by over half.", "The remaining notes are on the crystal's structure and ground state.", "Without spin–orbit coupling, a wide gap in r²SCAN+rVV10 of an oxide of Bi is typically within about 10% of the measured edge of absorption.", "With spin–orbit coupling a gap in r²SCAN+rVV10 is usually too narrow, so it needn't be nearer the real one than the gap without."], "caution": "The crystal's structure or ground state is in some doubt; see the notes after the results.", "values": {"sites": {"Sb": {"isomer_shift_mm_per_s": -5.0, "quadrupole_coupling_mm_per_s": 16.97, "Vzz_1e21_V_per_m2": -38.7, "asymmetry": 0, "Vzz_axis": "along c"}}}, "structure": {"cell": {"a": 6.346, "c": 13.432}, "sites": [["Bi", "6c", 0, 0, 0.1302], ["Sb", "6c", 0, 0, 0.3578], ["O", "18f", 0.0214, 0.2517, 0.7442]], "relaxed_in": "r²SCAN+rVV10", "starting_structure": "a calculated one from the Materials Project"}, "ground_state": {"method": "r²SCAN+rVV10", "program": "dft", "energy_above_hull_meV_per_atom": 137, "magnetic_order": "none"}, "notes_on_the_results": {"notes": ["By Löwdin's projections, Sb's valence shell holds 1.72 s and 1.92 p electrons, of which the p orbital along the axis of Vzz holds 0.83 electrons, and the two across it 0.55 each on average. These counts move charge from anions to cations, so they compare only between sites with like neighbours, and to about 0.03 electron. In our tests such counts followed large changes of a gradient, but not always those of about 10%. In a few test crystals an s electron was worth about −19 mm/s of shift, and a p electron +1.", "The remaining notes are on the crystal's structure and ground state.", "Another structure of this formula, one built by analogy with a form of SbAsO₃, in space group Pnnm, lies 47 meV per atom below the crystal."]}, "run_times": {"this_property": ["r²SCAN+rVV10 single point with electric field gradients (10 atoms, 7×7×7 k-mesh): 14 s on 4 vCPUs (Intel Xeon).", "r²SCAN+rVV10 single point (10 atoms, 7×7×7 k-mesh): 28 s on 4 vCPUs (Intel Xeon).", "Together these used 2.8 vCPU-minutes."]}}